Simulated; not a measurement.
{"formula": "RhPdGe2", "space_group": "Pmn2_1", "property": "orbital make-up of the electronic states", "method": {"name": "r²SCAN, with Löwdin's projections of the states", "program": "our DFT code", "known_error": "In our tests on 61 crystals, our DFT code and VASP agreed within 0.05 eV on a centre and 1 point on a share nine times in ten, but another choice of orbitals often changes a share by 10 to 60% of itself, and typically moves a centre by 0.1 eV, or by 0.3 for an early metal's d and 0.7 for a metal's p."}, "notes": ["Our DFT code projects the states on free atoms' orbitals, made orthogonal by Löwdin's method, and our own script averages over energy, so counts and shares are approximate.", "A shell's centre is the mean energy of the middle 80% of its filled states, over all its element's atoms, and its marks are the means around their 10% and 90% points. Its count includes its share of the bonds, so a formally empty shell has one too.", "Energies are from the Fermi level, and states are counted down to −12 eV, or −17 for Ge 4s and Ge 4p. A shell may have gaps between its marks, so its centre is a mean and needn't be a level. Weight in a distant band can pull a mark far out, and the centre too.", "Densities of states are of both spins, and are converged to about 5%, except beside narrow peaks and in dips. Those at the Fermi level are averaged over about 0.1 eV, so beside a steep edge they take in its tail.", "The rest of the states lies in shells that aren't named, such as most elements' outer s, or in no orbital, as between the atoms. Most metals' empty p shells aren't projected on, so their neighbours' counts and shares take in part of that weight."], "structure": {"cell": {"a": 3.504, "b": 5.638, "c": 6.296}, "sites": [["Rh", "2a", 0, 0.2487, 0], ["Pd", "2a", 0, 0.7457, 0.1084], ["Ge", "2a", 0, 0.0574, 0.3782], ["Ge", "2a", 0, 0.5665, 0.7266]], "relaxed_in": "r²SCAN", "starting_structure": "a calculated one from the Open Quantum Materials Database"}, "values": {"filled_shells": {"Rh 4d": {"electrons_per_atom": 8.4, "centre_eV": -2.88, "lower_mark_eV": -5.4, "upper_mark_eV": -1.2}, "Pd 4d": {"electrons_per_atom": 9.2, "centre_eV": -4.03, "lower_mark_eV": -6.0, "upper_mark_eV": -2.1}, "Ge 4s": {"electrons_per_atom": 1.4, "centre_eV": -9.07, "lower_mark_eV": -11.2, "upper_mark_eV": -3.3}, "Ge 4p": {"electrons_per_atom": 2.6, "centre_eV": -3.87, "lower_mark_eV": -7.3, "upper_mark_eV": -0.9}}, "states_at_the_fermi_level_per_eV_per_atom": 0.31, "mean_states_per_eV_per_atom_in_ranges_from_the_fermi_level": {"−1.5 to 0 eV": 0.46, "−0.3 to 0 eV": 0.25, "0 to 0.3 eV": 0.31, "0 to 1.5 eV": 0.31}, "shares_at_the_fermi_level_percent": {"Rh 4d": 40, "Ge 4p": 33, "Pd 4d": 15, "Ge 4s": 7, "the rest": 4}, "states_at_the_fermi_level_per_eV_per_atom_of_its_element": {"Rh 4d": 0.51, "Pd 4d": 0.19, "Ge 4s": 0.044, "Ge 4p": 0.2}}, "ground_state": {"method": "r²SCAN", "program": "our DFT code", "energy_above_hull_meV_per_atom": 9, "magnetic_order": "none"}, "notes_on_the_results": {"notes": ["Within 1.5 eV of the Fermi level the density of states, per eV and atom and averaged over about 0.1 eV, is highest (0.69) at −0.95 eV. Within 1.5 eV of the Fermi level it is lowest (0.21) at −0.30 eV.", "The remaining notes are on the crystal's structure and ground state.", "The crystal lies 9 meV per atom above another structure of this formula, one from OQMD in space group Pmc2_1."]}, "run_times": {"this_property": ["Our DFT code, r²SCAN single point with density of states (8 atoms, 420 k-points, 2,508-point k-mesh for the density of states): 34 s on 16 vCPUs (AMD EPYC)."]}}